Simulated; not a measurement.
{"formula": "Sr3Ti2O7", "space_group": "I4/mmm", "property": "band gap under pressure", "method": {"name": "r²SCAN, from cells of slightly less and more volume with the shape and atoms relaxed, at 0 K", "program": "dft", "known_error": "In our tests of r²SCAN on nine mostly stiff crystals without moments, the gap's dE/d ln V was on average 1.0 eV from the measured one and its dE/dP 7 meV per GPa, though a soft crystal's error per GPa can be many times that."}, "notes": ["The remaining notes are on the crystal's structure and ground state.", "The gap in r²SCAN is typically 20 to 30% too narrow, by our tests."], "values": {"gap_slope_with_pressure_meV_per_GPa": 12.8, "gap_slope_with_log_volume_eV": -1.98, "least_direct_gap_slope_with_log_volume_eV": -1.05, "hydrostatic_bulk_modulus_GPa": 154}, "structure": {"cell": {"a": 3.903, "c": 20.343}, "sites": [["Sr", "2a", 0, 0, 0], ["Sr", "4e", 0, 0, 0.1843], ["Ti", "4e", 0, 0, 0.4024], ["O", "2b", 0, 0, 0.5], ["O", "4e", 0, 0, 0.3065], ["O", "8g", 0, 0.5, 0.0961]], "relaxed_in": "r²SCAN", "starting_structure": "a measured one from the Crystallography Open Database"}, "ground_state": {"method": "r²SCAN", "program": "dft", "energy_above_hull_meV_per_atom": 0, "band_gap_eV": 2.35, "magnetic_order": "none"}, "notes_on_the_results": {"notes": ["With 2% less and more volume (steps of 0.02 in ln V), and the shape and atoms relaxed, the pressure changes by +3.23 and −2.93 GPa, which is a bulk modulus of 154 GPa. Each 1% of volume changes a by 0.33% and c by 0.35%.", "The r²SCAN gap changes by +39 meV when squeezed and by −40 meV when stretched, so dE/d ln V is −1.98 eV and dE/dP is 12.8 meV per GPa.", "The least direct gap changes by +20 meV when squeezed and by −22 meV when stretched, so its dE/d ln V is −1.05 eV and its dE/dP is 6.8 meV per GPa."]}, "run_times": {"this_property": ["r²SCAN relaxation in a fixed cell, 5 runs (12 atoms, 256 k-points): from 5 s (2 steps) to 27 s (6 steps) on 16 vCPUs, summing to 68 s.", "r²SCAN single point with band energies, 3 runs (12 atoms, bands at 29 k-points): from 4 s (72 k-points) to 5 s (64 k-points) on 4 vCPUs (AMD EPYC), summing to 14 s.", "Together these used 19 vCPU-minutes."]}}